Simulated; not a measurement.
{"series": "Core levels of the products of the adsorption of the methylchlorosilanes on hydroxylated monoclinic HfO₂(-111), with 2.3 terminal OH and 2.3 bridging OH per nm²", "what_changes": "the number of Cl", "about": "These values are gathered from the members' own records, and the series may have further members that aren't given here. A pair of members is compared in the methods that have both. The methods disagree on it if two put it in opposite orders, each by more than any stated margin, and it's otherwise too close to tell if one is within that margin. Signs are counted likewise. A percentage is null where the mean size is within the margin. Agreement between methods doesn't show that they're right.", "quantities": [{"quantity": "Si 2p3/2 binding energy from the clean face's vacuum level, in eV", "methods_and_checks": ["Plane-wave PAW DFT in VASP 6.6.1, as the difference of total energies with and without a core hole, corrected on a surface for the hole's periodic images. Each functional takes the same structure, which r²SCAN+rVV10 in our DFT code relaxed, mostly from a learned potential's proposal. Each element's binding energies are tied to one measured line, so the functionals' agreement on their size shows little, and it's their changes between members that test them. The runs have a frozen core, and on our test molecules r²SCAN's 2p shifts of Al, Si, P and S were on average 6 to 7% larger than all-electron PySCF's, by up to 0.6 eV, and some metals' were off by as large a share or more. A small shift whose initial- and final-state parts nearly cancel can be off by a larger one. A member with unlike atoms of an element gives the sort that its note names. Unless the quantity names an element, that atom can be of another element from one member to the next, as the one that binds comes first. Outside metals each face has its own zero, its vacuum level, so a change of binding energy between faces includes that of their potentials, and spectra wouldn't show it as it stands. Members can differ in their site and coverage, and their own records have the known errors."], "members": [{"member": "SiMe3Cl", "note": "2p3/2 of Si in C3H9Si, bonded to 3 C, and to O of the surface; its sort is unchecked against measurements", "r²SCAN": 106.27, "HSE06": 106.3, "PBEsol": 106.2}, {"member": "SiMe2Cl2", "note": "2p3/2 of Si in C2H6ClSi, bonded to 2 C and Cl, and to O of the surface; its sort is unchecked against measurements", "r²SCAN": 106.63, "HSE06": 106.7, "PBEsol": 106.54}, {"member": "SiMeCl3", "note": "2p3/2 of Si in CH3Cl2Si, bonded to C and 2 Cl, and to O of the surface; its sort is unchecked against measurements", "r²SCAN": 107.52, "HSE06": 107.6, "PBEsol": 107.37}, {"member": "SiCl4", "note": "2p3/2 of Si in Cl3Si, bonded to 3 Cl, and to 2 O of the surface; its sort is unchecked against measurements", "r²SCAN": 108.53, "HSE06": 108.64, "PBEsol": 108.26}], "agreement": {"margin": 0.1, "all methods": {"on_each_member's_sign": {"agree": 4, "disagree": 0}, "on_each_pair's_order": {"agree": 6, "disagree": 0}}, "HSE06 against r²SCAN": {"on_each_member's_sign": {"agree": 4, "disagree": 0}, "on_each_pair's_order": {"agree": 6, "disagree": 0}, "mean_difference": 0.0725, "mean_absolute_difference_as_percent_of_the_mean_size": 0.1, "mean_absolute_difference_in_changes_between_members_as_percent_of_their_mean_size": 3.3}, "PBEsol against r²SCAN": {"on_each_member's_sign": {"agree": 4, "disagree": 0}, "on_each_pair's_order": {"agree": 6, "disagree": 0}, "mean_difference": -0.145, "mean_absolute_difference_as_percent_of_the_mean_size": 0.1, "mean_absolute_difference_in_changes_between_members_as_percent_of_their_mean_size": 8.6}}}, {"quantity": "shift of the named atom's line from the free molecule's, in eV", "methods_and_checks": ["Plane-wave PAW DFT in VASP 6.6.1, as the difference of total energies with and without a core hole, corrected on a surface for the hole's periodic images. Each functional takes the same structure, which r²SCAN+rVV10 in our DFT code relaxed, mostly from a learned potential's proposal. Each element's binding energies are tied to one measured line, so the functionals' agreement on their size shows little, and it's their changes between members that test them. The runs have a frozen core, and on our test molecules r²SCAN's 2p shifts of Al, Si, P and S were on average 6 to 7% larger than all-electron PySCF's, by up to 0.6 eV, and some metals' were off by as large a share or more. A small shift whose initial- and final-state parts nearly cancel can be off by a larger one. A member with unlike atoms of an element gives the sort that its note names. Unless the quantity names an element, that atom can be of another element from one member to the next, as the one that binds comes first. Outside metals each face has its own zero, its vacuum level, so a change of binding energy between faces includes that of their potentials, and spectra wouldn't show it as it stands. Members can differ in their site and coverage, and their own records have the known errors."], "members": [{"member": "SiMe3Cl", "note": "2p3/2 of Si in C3H9Si, bonded to 3 C, and to O of the surface; counted from free SiMe3Cl's Si bonded to 3 C and Cl; its sort is unchecked against measurements", "r²SCAN": -0.65, "HSE06": -0.64, "PBEsol": -0.69}, {"member": "SiMe2Cl2", "note": "2p3/2 of Si in C2H6ClSi, bonded to 2 C and Cl, and to O of the surface; counted from free SiMe2Cl2's Si bonded to 2 C and 2 Cl; its sort is unchecked against measurements", "r²SCAN": -1.43, "HSE06": -1.42, "PBEsol": -1.44}, {"member": "SiMeCl3", "note": "2p3/2 of Si in CH3Cl2Si, bonded to C and 2 Cl, and to O of the surface; counted from free SiMeCl3's Si bonded to C and 3 Cl; its sort is unchecked against measurements", "r²SCAN": -1.63, "HSE06": -1.62, "PBEsol": -1.64}, {"member": "SiCl4", "note": "2p3/2 of Si in Cl3Si, bonded to 3 Cl, and to 2 O of the surface; counted from free SiCl4's Si bonded to 4 Cl; its sort is unchecked against measurements", "r²SCAN": -1.67, "HSE06": -1.63, "PBEsol": -1.73}], "agreement": {"margin": 0.1, "all methods": {"on_each_member's_sign": {"agree": 4, "disagree": 0}, "on_each_pair's_order": {"agree": 5, "disagree": 0, "too_close_to_tell": 1}}, "HSE06 against r²SCAN": {"on_each_member's_sign": {"agree": 4, "disagree": 0}, "on_each_pair's_order": {"agree": 5, "disagree": 0, "too_close_to_tell": 1}, "mean_difference": 0.0175, "mean_absolute_difference_as_percent_of_the_mean_size": 1.3, "mean_absolute_difference_in_changes_between_members_as_percent_of_their_mean_size": 2.8}, "PBEsol against r²SCAN": {"on_each_member's_sign": {"agree": 4, "disagree": 0}, "on_each_pair's_order": {"agree": 5, "disagree": 0, "too_close_to_tell": 1}, "mean_difference": -0.03, "mean_absolute_difference_as_percent_of_the_mean_size": 2.2, "mean_absolute_difference_in_changes_between_members_as_percent_of_their_mean_size": 5.5}}}, {"quantity": "Cl 2p3/2 binding energy from the clean face's vacuum level, in eV", "methods_and_checks": ["Plane-wave PAW DFT in VASP 6.6.1, as the difference of total energies with and without a core hole, corrected on a surface for the hole's periodic images. Each functional takes the same structure, which r²SCAN+rVV10 in our DFT code relaxed, mostly from a learned potential's proposal. Each element's binding energies are tied to one measured line, so the functionals' agreement on their size shows little, and it's their changes between members that test them. The runs have a frozen core, and on our test molecules r²SCAN's 2p shifts of Al, Si, P and S were on average 6 to 7% larger than all-electron PySCF's, by up to 0.6 eV, and some metals' were off by as large a share or more. A small shift whose initial- and final-state parts nearly cancel can be off by a larger one. A member with unlike atoms of an element gives the sort that its note names. Unless the quantity names an element, that atom can be of another element from one member to the next, as the one that binds comes first. Outside metals each face has its own zero, its vacuum level, so a change of binding energy between faces includes that of their potentials, and spectra wouldn't show it as it stands. Members can differ in their site and coverage, and their own records have the known errors."], "members": [{"member": "SiMe3Cl", "note": "2p3/2 of Cl, bonded to Hf of the surface; its sort is unchecked against measurements", "r²SCAN": 203.21, "HSE06": 203.2, "PBEsol": 203.25}, {"member": "SiMe2Cl2", "note": "2p3/2 of Cl, bonded to Hf of the surface; its sort is unchecked against measurements", "r²SCAN": 202.91, "HSE06": 202.9, "PBEsol": 202.98}, {"member": "SiMeCl3", "note": "2p3/2 of Cl, bonded to Hf of the surface; its sort is unchecked against measurements", "r²SCAN": 202.88, "HSE06": 202.87, "PBEsol": 202.95}, {"member": "SiCl4", "note": "2p3/2 of Cl, bonded to Hf of the surface; its sort is unchecked against measurements", "r²SCAN": 202.73, "HSE06": 202.72, "PBEsol": 202.81}], "agreement": {"margin": 0.1, "all methods": {"on_each_member's_sign": {"agree": 4, "disagree": 0}, "on_each_pair's_order": {"agree": 5, "disagree": 0, "too_close_to_tell": 1}}, "HSE06 against r²SCAN": {"on_each_member's_sign": {"agree": 4, "disagree": 0}, "on_each_pair's_order": {"agree": 5, "disagree": 0, "too_close_to_tell": 1}, "mean_difference": -0.01, "mean_absolute_difference_as_percent_of_the_mean_size": 0.0, "mean_absolute_difference_in_changes_between_members_as_percent_of_their_mean_size": 0.0}, "PBEsol against r²SCAN": {"on_each_member's_sign": {"agree": 4, "disagree": 0}, "on_each_pair's_order": {"agree": 5, "disagree": 0, "too_close_to_tell": 1}, "mean_difference": 0.065, "mean_absolute_difference_as_percent_of_the_mean_size": 0.0, "mean_absolute_difference_in_changes_between_members_as_percent_of_their_mean_size": 8.2}}}, {"quantity": "C 1s binding energy from the clean face's vacuum level, in eV", "methods_and_checks": ["Plane-wave PAW DFT in VASP 6.6.1, as the difference of total energies with and without a core hole, corrected on a surface for the hole's periodic images. Each functional takes the same structure, which r²SCAN+rVV10 in our DFT code relaxed, mostly from a learned potential's proposal. Each element's binding energies are tied to one measured line, so the functionals' agreement on their size shows little, and it's their changes between members that test them. The runs have a frozen core, and on our test molecules r²SCAN's 2p shifts of Al, Si, P and S were on average 6 to 7% larger than all-electron PySCF's, by up to 0.6 eV, and some metals' were off by as large a share or more. A small shift whose initial- and final-state parts nearly cancel can be off by a larger one. A member with unlike atoms of an element gives the sort that its note names. Unless the quantity names an element, that atom can be of another element from one member to the next, as the one that binds comes first. Outside metals each face has its own zero, its vacuum level, so a change of binding energy between faces includes that of their potentials, and spectra wouldn't show it as it stands. Members can differ in their site and coverage, and their own records have the known errors."], "members": [{"member": "SiMe3Cl", "note": "1s of C in C3H9Si, bonded to 3 H and Si; its sort is unchecked against measurements", "r²SCAN": 289.29, "HSE06": 289.32, "PBEsol": 289.31}, {"member": "SiMe2Cl2", "note": "1s of C in C2H6ClSi, bonded to 3 H and Si; its sort is unchecked against measurements", "r²SCAN": 289.17, "HSE06": 289.21, "PBEsol": 289.23}, {"member": "SiMeCl3", "note": "1s of C in CH3Cl2Si, bonded to 3 H and Si; its sort is unchecked against measurements", "r²SCAN": 289.52, "HSE06": 289.57, "PBEsol": 289.57}], "agreement": {"margin": 0.1, "all methods": {"on_each_member's_sign": {"agree": 3, "disagree": 0}, "on_each_pair's_order": {"agree": 2, "disagree": 0, "too_close_to_tell": 1}}, "HSE06 against r²SCAN": {"on_each_member's_sign": {"agree": 3, "disagree": 0}, "on_each_pair's_order": {"agree": 3, "disagree": 0}, "mean_difference": 0.04, "mean_absolute_difference_as_percent_of_the_mean_size": 0.0, "mean_absolute_difference_in_changes_between_members_as_percent_of_their_mean_size": 5.7}, "PBEsol against r²SCAN": {"on_each_member's_sign": {"agree": 3, "disagree": 0}, "on_each_pair's_order": {"agree": 2, "disagree": 0, "too_close_to_tell": 1}, "mean_difference": 0.0433, "mean_absolute_difference_as_percent_of_the_mean_size": 0.0, "mean_absolute_difference_in_changes_between_members_as_percent_of_their_mean_size": 11.4}}}, {"quantity": "shift from the substrate's own line, of a surface atom that the species has changed, in eV", "methods_and_checks": ["Plane-wave PAW DFT in VASP 6.6.1, as the difference of total energies with and without a core hole, corrected on a surface for the hole's periodic images. Each functional takes the same structure, which r²SCAN+rVV10 in our DFT code relaxed, mostly from a learned potential's proposal. Each element's binding energies are tied to one measured line, so the functionals' agreement on their size shows little, and it's their changes between members that test them. The runs have a frozen core, and on our test molecules r²SCAN's 2p shifts of Al, Si, P and S were on average 6 to 7% larger than all-electron PySCF's, by up to 0.6 eV, and some metals' were off by as large a share or more. A small shift whose initial- and final-state parts nearly cancel can be off by a larger one. A member with unlike atoms of an element gives the sort that its note names. Unless the quantity names an element, that atom can be of another element from one member to the next, as the one that binds comes first. Outside metals each face has its own zero, its vacuum level, so a change of binding energy between faces includes that of their potentials, and spectra wouldn't show it as it stands. Members can differ in their site and coverage, and their own records have the known errors."], "members": [{"member": "SiMe3Cl", "note": "4f7/2 of surface Hf bonded to 6 O, and to Cl of the species; its sort is unchecked against measurements", "r²SCAN": 0.1, "HSE06": 0.1, "PBEsol": 0.08}, {"member": "SiMe2Cl2", "note": "4f7/2 of surface Hf bonded to 6 O, and to Cl of the species; its sort is unchecked against measurements", "r²SCAN": 0.09, "HSE06": 0.1, "PBEsol": 0.08}, {"member": "SiMeCl3", "note": "4f7/2 of surface Hf bonded to 6 O, and to Cl of the species; its sort is unchecked against measurements", "r²SCAN": 0.09, "HSE06": 0.09, "PBEsol": 0.08}, {"member": "SiCl4", "note": "4f7/2 of surface Hf bonded to 6 O, and to Cl of the species; its sort is unchecked against measurements", "r²SCAN": 0.33, "HSE06": 0.35, "PBEsol": 0.3}], "agreement": {"margin": 0.1, "all methods": {"on_each_member's_sign": {"agree": 1, "disagree": 0, "too_close_to_tell": 3}, "on_each_pair's_order": {"agree": 3, "disagree": 0, "too_close_to_tell": 3}}, "HSE06 against r²SCAN": {"on_each_member's_sign": {"agree": 1, "disagree": 0, "too_close_to_tell": 3}, "on_each_pair's_order": {"agree": 3, "disagree": 0, "too_close_to_tell": 3}, "mean_difference": 0.0075, "mean_absolute_difference_as_percent_of_the_mean_size": 4.9, "mean_absolute_difference_in_changes_between_members_as_percent_of_their_mean_size": 9.6}, "PBEsol against r²SCAN": {"on_each_member's_sign": {"agree": 1, "disagree": 0, "too_close_to_tell": 3}, "on_each_pair's_order": {"agree": 3, "disagree": 0, "too_close_to_tell": 3}, "mean_difference": -0.0175, "mean_absolute_difference_as_percent_of_the_mean_size": 11.5, "mean_absolute_difference_in_changes_between_members_as_percent_of_their_mean_size": 9.6}}}]}